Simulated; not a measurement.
{"formula": "CeRuSi", "space_group": "P4/nmm", "property": "electric field gradients and quadrupole couplings", "method": {"name": "r²SCAN", "program": "dft", "known_error": "In our tests on 74 crystals, none a known magnet or with a U, 83 quadrupole couplings lay typically 10% from the measured ones, but small ones can be far off, and in four salts with nearly degenerate d orbitals Fe's Mössbauer splittings were mostly 1.6 to 3 times too large."}, "notes": ["The gradients are for atoms at rest. Vzz is the tensor's principal value of largest size. A coupling is the size of eQVzz/h, for the isotope's tabulated quadrupole moment Q (Stone, IAEA, INDC(NDS)-0833, 2021).", "Spin–orbit coupling is left out, which can move the gradients at and beside Ce. In our tests it moved some heavy elements' by next to nothing, and Bi's in Bi₂Se₃ by over half.", "The gradients are those of the magnetic state, whose order, uneven filling of the orbitals or slight distortion can give a site a gradient or an asymmetry that the structure's symmetry forbids. Where it makes a site's atoms differ, the largest is given. An NQR line leaves out the hyperfine field of that order, which would split it.", "The remaining notes are on the crystal's structure and ground state.", "A real form can lie above another if it is made at high pressure or temperature. DFT can also misrank two forms, as r²SCAN puts rutile above anatase, and hcp Co above bcc.", "r²SCAN leaves the 4f electron of trivalent Ce at the Fermi level, which can make an insulator a metal. A partly filled 4f shell has several states in r²SCAN, and a calculation can end in one that is up to 0.1 eV per atom above the lowest.", "r²SCAN can give a metal moments that are too large, or that the real one lacks, and can choose the wrong order."], "caution": "Some of these results are doubtful; see the notes after them.", "values": {"sites": {"Ce": {"Vzz_1e21_V_per_m2": null}, "Ru": {"Vzz_1e21_V_per_m2": 4.23, "asymmetry": 0.0, "Vzz_axis": "along c", "isotope": "101Ru", "quadrupole_coupling_size_MHz": 47.0, "highest_NQR_line_MHz": 14.1}, "Si": {"Vzz_1e21_V_per_m2": -0.21, "asymmetry": 0.0}}}, "structure": {"origin_choice": 2, "cell": {"a": 4.212, "c": 6.9}, "sites": [["Ce", "2c", 0.25, 0.25, 0.3201], ["Ru", "2a", 0.75, 0.25, 0], ["Si", "2c", 0.25, 0.25, 0.8262]], "relaxed_in": "r²SCAN", "starting_structure": "a measured one from the Crystallography Open Database"}, "ground_state": {"method": "r²SCAN", "program": "dft", "energy_above_hull_meV_per_atom": 9, "magnetic_order": "ferromagnetic", "kind_of_order_is_decided_in_this_method": false}, "notes_on_the_results": {"notes": ["In 10²¹ V/m², Vzz comes out as −3.72 (asymmetry 0.00) at Ce. That isn't given as a value, since the f shell may be partly filled, and this calculation can't be relied on for which of its orbitals are filled.", "By Löwdin's projections, Ru's d orbitals hold 7.45 electrons, and dxy + dx²−y² − (dxz + dyz)/2 − dz² is −0.17, with z along the axis of Vzz. These counts move charge from anions to cations, so they compare only between sites with like neighbours, and to about 0.03 electron. A positive imbalance makes Vzz more positive, but uneven p orbitals, which aren't counted, often outweigh it.", "At Si, a coarser mesh of k-points may change the gradient by up to a quarter, or by 0.04 × 10²¹ V/m² where it is small.", "The remaining notes are on the crystal's structure and ground state.", "The crystal lies 9 meV per atom above another structure of this formula, one built by analogy with a form of TbRuSi, in space group Pnma.", "The magnetic order is undecided, since the lowest states are too close to rank with confidence."]}, "run_times": {"this_property": ["r²SCAN single point with electric field gradients, 2 runs (6 atoms, spin-polarised): 51 s (1,452 k-points) and 1.9 min (3,136 k-points) on 16 vCPUs (AMD EPYC).", "r²SCAN single point (6 atoms, 864 k-points, spin-polarised): 2.3 min on 4 vCPUs (AMD EPYC).", "Together these used 53 vCPU-minutes."]}}